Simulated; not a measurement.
{"formula": "CoIrCuSi", "space_group": "F-43m", "property": "magnetocrystalline anisotropy and orbital moments", "method": {"name": "r²SCAN with spin–orbit coupling, in the projected form, by second variation, summed by tetrahedra", "program": "dft", "known_error": "On 20 ferromagnetic metals in our tests, given their measured structures and orders, it had the measured easy direction for 16 and the anisotropy constant within a factor of two for 10, but another order can reverse its sign. r²SCAN has no unique form for spins that can tilt. On 60 random magnets with small cells, in the DFT code but with smearing, older PAW data and coarser k-meshes, the spin–orbit part in its multicollinear form, which we trust less, differed from the projected form's by a median of 21%, and had the other sign for 6. In the projected form, second variation came within 10% of self-consistent runs for 56 of the 58 of those that had both."}, "notes": ["In the calculated order, spins are opposed in half of the Co–Co pairs at 4.07 Å and in all at 5.76 Å. The real crystal's pattern can be another.", "With so heavy an element, second variation can be a third off a self-consistent result.", "The anisotropy is for 0 K, and includes the dipolar energy. We haven't tested the orbital moments against measurements.", "The remaining notes are on the crystal's structure and ground state.", "r²SCAN puts the magnetic metals Cr, Fe and Co too low in energy beside many of their compounds, so one that has been made can seem unstable, most of all where that element is among its competing phases.", "r²SCAN can give a metal moments that are too large, or that the real one lacks, and can choose the wrong order."], "values": {"anisotropy_constant_MJ_per_m3": -4.41, "anisotropy_energy_meV_per_magnetic_atom": -1.3, "easy_plane_at_right_angles_to": "[1 −1 1]", "direction_is_clear_of_the_k_point_error": true, "orbital_moments_μB": {"spins along [1 −1 1]": {"Co": 0.024, "Ir": -0.024, "Si": -0.006}, "spins along [110]": {"Co": 0.018, "Ir": 0.019, "Si": 0.0}}}, "structure": {"cell": {"a": 5.76}, "sites": [["Co", "4a", 0, 0, 0], ["Ir", "4b", 0.5, 0.5, 0.5], ["Cu", "4c", 0.25, 0.25, 0.25], ["Si", "4d", 0.75, 0.75, 0.75]], "relaxed_in": "r²SCAN", "starting_structure": "a calculated one from the Open Quantum Materials Database"}, "ground_state": {"method": "r²SCAN", "program": "dft", "energy_above_hull_meV_per_atom": 89, "magnetic_order": "antiferromagnetic"}, "notes_on_the_results": {"notes": ["Spin–orbit coupling is added to the collinear state by second variation. In r²SCAN the spin moments within atomic spheres are Co ±1.34, Cu ±0.05 μB.", "The spins lie in the plane at right angles to [1 −1 1]. Along [1 −1 1] they cost 1.32 meV per magnetic atom more, so K = −4.41 MJ/m³, to within about 0.18 from the k-points and how they are summed. The order has less symmetry than the crystal, and this is for the domain whose spins are reversed by the shortest step along [101] and kept by that along [011].", "In meV per magnetic atom, the energy along [110] less that along [1 −1 1] is made of −1.31 from spin–orbit coupling in second variation with smearing, +0.00 from removing the smearing and −0.01 from the dipolar fields between the atoms (without a sample's shape). Half the change in each element's spin–orbit energy is Co +0.12, Ir −1.40, Cu −0.02, Si +0.00. That splits what two elements cause together equally between them, and would add up to the first part if second order were exact.", "Orbital moments are means over a site's atoms, projected on orthogonalised (Löwdin) atomic orbitals, in second variation, and positive where parallel to the atom's spin.", "The dipolar part is summed over the spin density of the run without spin–orbit coupling. It leaves out each atom's field on itself, taking an atom to be all the points that lie nearest to it.", "In its projected form, r²SCAN sees the spin density only along the direction that is being tested, so a tilt of the spins away from that direction has no exchange field.", "The finest k-mesh has 13,500 points. The directions' energies are summed on it by tetrahedra, which have no smearing but converge more slowly with the k-mesh. The density, the spin and orbital moments and the elements' shares have a Gaussian smearing of 0.1 eV. The PAW data and the cutoff, of 627 eV, are the defaults of the DFT code."]}, "run_times": {"this_property": ["r²SCAN single point (8 atoms, 500 k-points, spin-polarised): 19 s on 4 vCPUs (Intel Xeon).", "NumPy and SciPy, dipolar sum over the spin density: 2 s on 4 vCPUs (Intel Xeon).", "r²SCAN single point with force-theorem magnetic anisotropy, continued from the converged state, 2 runs (8 atoms, 500 k-points, spin-polarised): 5.2 min (4,000-point k-mesh for the non-self-consistent bands) and 13 min (13,500-point k-mesh for the non-self-consistent bands) on 4 vCPUs (Intel Xeon).", "Together these used 76 vCPU-minutes."]}}